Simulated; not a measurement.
{"formula": "Fe4Pd5", "space_group": "P6_3/mcm", "property": "magnetic ground state among collinear orders", "method": {"name": "r²SCAN", "program": "dft", "known_error": "On metals of V to Ni other than oxides and halides in our tests, it told rightly whether a magnet has a net moment or is an antiferromagnet in 82 of 96, made strong magnets' net moments 14% too large on average, and gave moments to 13 of 22 that have no magnetic order. Its competing phases and elements may have used any of our builds. Put on one zero, their energies agreed within 0.13 meV per atom in nine of ten, but about one magnetic run in fifty ended in another state."}, "notes": ["The moments are spins alone, and a site's is that within a sphere whose radius is about 0.4 of its atom's shortest bond.", "A label such as Fe1 counts that element's sites, in the structure's order.", "Moments that are too large can reverse the polarisation's sign, as they do in iron.", "r²SCAN puts the magnetic metals Cr, Fe and Co too low in energy beside many of their compounds, so one that has been made can seem unstable, most of all where that element is among its competing phases.", "In our tests r²SCAN made most magnetic metals' net moments too large, a few by over half. A weak moment can be several times too large, and even a large one may not be real."], "caution": "Some of these results are doubtful; see the notes after them.", "structure": {"cell": {"a": 7.493, "c": 5.222}, "sites": [["Fe", "2b", 0, 0, 0], ["Fe", "6g", 0.3361, 0, 0.25], ["Pd", "4d", "1/3", "2/3", 0], ["Pd", "6g", 0.6751, 0, 0.25]], "relaxed_in": "r²SCAN", "starting_structure": "a calculated one from the Alexandria database"}, "values": {"magnetic_order": "ferromagnetic", "kind_of_order_is_decided_in_this_method": true, "net_moment_μB_per_formula_unit": 14.4, "magnetisation_T": 1.32, "site_moments_μB": {"Fe1": 3.21, "Fe2": 3.33, "Pd1": 0.27, "Pd2": 0.36}, "spin_polarisation_at_fermi_level_percent": -62, "list_of_orders": [{"order": "parallel spins", "energy_meV_per_magnetic_atom": 0}, {"order": "spins opposed in none of the Fe1–Fe1 pairs at 2.61 Å, none of the Fe1–Fe2 pairs at 2.84 Å and 2/3 of the Fe2–Fe2 pairs at 3.58 Å", "energy_meV_per_magnetic_atom": 33}, {"order": "spins opposed in none of the Fe1–Fe1 pairs at 2.61 Å, 1/3 of the Fe1–Fe2 pairs at 2.84 Å and 1/3 of the Fe2–Fe2 pairs at 3.58 Å", "energy_meV_per_magnetic_atom": 106}, {"order": "spins opposed in all of the Fe1–Fe1 pairs at 2.61 Å, half of the Fe1–Fe2 pairs at 2.84 Å and none of the Fe2–Fe2 pairs at 3.58 Å", "energy_meV_per_magnetic_atom": 180}]}, "ground_state": {"method": "r²SCAN", "program": "dft", "energy_above_hull_meV_per_atom": 75}, "notes_on_the_results": {"notes": ["By their coarse meshes of k-points, the list's energies can be several meV off.", "The polarisation is averaged over about 0.1 eV, and is negative since it favours the minority spin.", "Another structure of this formula, one from Alexandria in space group I4/mmm, lies 32 meV per atom below the crystal.", "This is the lowest state found from 12 collinear starts. The list's distances and energies, per Fe, are from rougher runs with fewer k-points, on the structure relaxed from parallel spins. With the two compared states relaxed and with the full k-points, the best other state lies 27 meV per Fe higher. The list leaves out further states, from +121 up."]}}